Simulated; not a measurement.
{"series": "H in intermetallic compounds, between the sites", "what_changes": "the host", "about": "These values are gathered from the members' own records, and the series may have further members that aren't given here. A pair of members is compared in the methods that have both. The methods disagree on it if two put it in opposite orders, each by more than any stated margin, and it's otherwise too close to tell if one is within that margin. Signs are counted likewise. A percentage is null where the mean size is within the margin. Agreement between methods doesn't show that they're right.", "quantities": [{"quantity": "the static solution energy from the guest's element, in eV"}, {"quantity": "the static migration barrier in the easiest direction, in eV", "methods_and_checks": ["Calculated in VASP, in an ideal crystal, at r²SCAN's structures, which began from learned potentials' searches. The other methods are single points. A check against measurements of hydrogen in compounds had too few cases for a verdict."], "members": [{"member": "Al₃Sc", "PBEsol": 0.21, "RPBE": 0.14}, {"member": "ScAl", "PBEsol": 0.27, "RPBE": 0.21}, {"member": "TiAl", "note": "Its own record lists a doubt.", "PBEsol": 0.54, "RPBE": 0.46}, {"member": "TiAl₃", "PBEsol": 0.47, "RPBE": 0.42}, {"member": "NiAl", "PBEsol": 0.56, "RPBE": 0.49}, {"member": "Ni₂Al₃", "PBEsol": 0.6, "RPBE": 0.58}, {"member": "Ni₃Al", "note": "Its own record lists a doubt.", "PBEsol": 1.19, "RPBE": 1.05}, {"member": "CuAl₂", "note": "Its own record lists a doubt.", "PBEsol": 0.01, "RPBE": 0.09}, {"member": "NbAl₃", "PBEsol": 0.54, "RPBE": 0.5}, {"member": "Mo₃Al", "PBEsol": 0.35, "RPBE": 0.32}, {"member": "RuAl", "PBEsol": 0.18, "RPBE": 0.19}, {"member": "RuTi", "PBEsol": 0.31, "RPBE": 0.31}, {"member": "RhAl", "note": "Its own record lists a doubt.", "PBEsol": 0.37, "RPBE": 0.35}, {"member": "OsAl", "PBEsol": 0.23, "RPBE": 0.24}, {"member": "IrAl", "note": "With vacancies in equilibrium, r²SCAN has at most about 10^-2 of the guests as interstitials at 400 °C. Its own record lists a doubt.", "PBEsol": 0.61, "RPBE": 0.6}, {"member": "PtAl₂", "note": "Its own record lists a doubt.", "PBEsol": 0.3, "RPBE": 0.25}, {"member": "AuAl₂", "note": "Its own record lists a doubt.", "PBEsol": 0.1, "RPBE": 0.09}], "agreement": {"margin": 0.03, "all methods": {"on_each_member's_sign": {"agree": 16, "disagree": 0, "too_close_to_tell": 1}, "on_each_pair's_order": {"agree": 121, "disagree": 1, "too_close_to_tell": 14}}}}, {"quantity": "log₁₀ of a lone interstitial's diffusivity in m²/s, in the fastest direction at 400 °C, by transition-state theory with the guest's own vibrations", "methods_and_checks": ["Calculated in VASP, in an ideal crystal, at r²SCAN's structures, which began from learned potentials' searches. The other methods are single points. A check against measurements of hydrogen in compounds had too few cases for a verdict."], "members": [{"member": "Al₃Sc", "PBEsol": -8.3, "RPBE": -7.9}, {"member": "ScAl", "PBEsol": -8.4, "RPBE": -8.0}, {"member": "TiAl", "note": "Its own record lists a doubt.", "PBEsol": -10.6, "RPBE": -9.9}, {"member": "TiAl₃", "PBEsol": -9.6, "RPBE": -9.2}, {"member": "NiAl", "PBEsol": -10.6, "RPBE": -10.0}, {"member": "Ni₂Al₃", "PBEsol": -10.6, "RPBE": -10.2}, {"member": "Ni₃Al", "note": "Its own record lists a doubt.", "PBEsol": -14.6, "RPBE": -13.5}, {"member": "CuAl₂", "note": "Its own record lists a doubt.", "PBEsol": -7.3, "RPBE": -7.5}, {"member": "NbAl₃", "PBEsol": -10.0, "RPBE": -9.7}, {"member": "Mo₃Al", "PBEsol": -9.4, "RPBE": -9.2}, {"member": "RuAl", "PBEsol": -7.7, "RPBE": -7.8}, {"member": "RuTi", "PBEsol": -9.0, "RPBE": -9.1}, {"member": "RhAl", "note": "Its own record lists a doubt.", "PBEsol": -9.4, "RPBE": -9.3}, {"member": "OsAl", "PBEsol": -8.1, "RPBE": -8.2}, {"member": "IrAl", "note": "With vacancies in equilibrium, r²SCAN has at most about 10^-2 of the guests as interstitials at 400 °C. Its own record lists a doubt.", "PBEsol": -10.9, "RPBE": -10.8}, {"member": "PtAl₂", "note": "Its own record lists a doubt.", "PBEsol": -8.5, "RPBE": -8.1}, {"member": "AuAl₂", "note": "Its own record lists a doubt.", "PBEsol": -7.8, "RPBE": -7.8}], "agreement": {"margin": 0.3, "all methods": {"on_each_member's_sign": {"agree": 17, "disagree": 0}, "on_each_pair's_order": {"agree": 106, "disagree": 0, "too_close_to_tell": 30}}}}]}